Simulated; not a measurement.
{"formula": "CuGaSe2", "space_group": "P3m1", "property": "band gap", "method": {"name": "HSE06, without phonons or spin–orbit coupling", "program": "dft", "known_error": "In our tests HSE06 closed several narrow gaps, of up to 0.3 eV, and an optical one of 0.75 eV. A zero can also be false where the real crystal has a lower symmetry."}, "notes": ["The calculation keeps the crystal's symmetry, so it could miss a gap that needs orbitals or charges to order, or atoms to pair.", "The remaining notes are on the crystal's structure and ground state.", "r²SCAN puts Cu's and Ag's filled d levels too high, so such a compound's gap is typically 0.6 to 1.1 eV too narrow, and can close."], "values": {"band_gap_eV": 0.0}, "measured": ["Measured on CuGaSe2 (chalcopyrite, I-42d): band gap 1.68 eV (300 K).", "Measured on CuGaSe2 (chalcopyrite, I-42d): band gap 1.71 eV.", "Measured on CuGaSe2 (chalcopyrite): band gap 1.7 eV (direct, approximate)."], "structure": {"cell": {"a": 3.965, "c": 6.497}, "sites": [["Cu", "1a", 0, 0, 0], ["Ga", "1b", "1/3", "2/3", 0.4552], ["Se", "1a", 0, 0, 0.621], ["Se", "1b", "1/3", "2/3", 0.0953]], "relaxed_in": "r²SCAN", "starting_structure": "a calculated one from the Alexandria database"}, "ground_state": {"method": "r²SCAN", "program": "dft", "energy_above_hull_meV_per_atom": 92, "band_gap_eV": 0.0, "magnetic_order": "none"}, "notes_on_the_results": {"notes": ["The bands touch, cross or nearly do, so any gap is under 0.05 eV.", "The band edges aren't followed once the gap has closed, so how far the bands overlap or have crossed is unknown.", "The remaining notes are on the crystal's structure and ground state.", "The crystal lies 92 meV per atom above another structure of this formula, a measured one (COD 1563485) in space group I-42d."]}, "run_times": {"this_property": ["HSE06 single point with band energies (4 atoms, 240 k-points, bands at 8 k-points): 72 s on 16 vCPUs (AMD EPYC).", "HSE06 single point (4 atoms, 240 k-points): 32 s on 16 vCPUs (AMD EPYC).", "Together these used 28 vCPU-minutes."]}}